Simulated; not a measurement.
{"molecule": "PO", "what": "The cross section and rate for the ionisation of phosphorus monoxide by electrons, with its polarisability, in the gas", "formula": "OP", "about": "Each species is calculated as one molecule in vacuum, in its lowest form found. Molecules are chosen to fill series, and some have never been made.", "series": ["The ions of MO, in the gas", "The ions of P(O)Hₙ, in the gas", "The ions of POFₙ, in the gas", "The ions of POClₙ, in the gas", "The ions of POBrₙ, in the gas", "The ions of POIₙ, in the gas", "The ions of PO(OH)ₙ, in the gas", "The ions of PO(OMe)ₙ, in the gas"], "method": {"structure": "The lowest form found of the neutral, a doublet, from starts that the learned potential OrbMol-v2 proposed. It was relaxed in ωB97X-D3(BJ), in PySCF.", "cross_section": "The binary-encounter-Bethe (BEB) model of Kim and Rudd (Phys. Rev. A 50, 3954), a formula with no fitted constant, on the binding and kinetic energies of Hartree–Fock orbitals from PySCF 2.15.1. Those are in def2-TZVP. The level with the largest share (96%) of the orbital that ωB97X-D3(BJ)'s ion lacks is moved to ωB97M-V's vertical ionisation energy, as is any that lies above that, and the others keep Hartree–Fock's energies, which are often too deep. The rates depend strongly on those levels, so they're rougher than the peak. It's the total over all the ions that a collision gives, but leaves out excitation followed by autoionisation. Orbitals of like energies are listed together. Atoms beyond Ne have that basis uncontracted, and SBKJC core potentials, after Huo and Kim (Chem. Phys. Lett. 319, 576). Ionisation from those cores is left out.", "on_G₀W₀'s_levels": "The same sum, on ωB97X-D3(BJ)'s orbitals in that basis, with their binding energies from PySCF's G₀W₀ (density-fitted, by analytic continuation), and with no level moved. Each estimates a band of the photoelectron spectrum, without spin–orbit coupling, though beyond about 20 eV a real band often breaks up into satellites. Levels that DFT puts deeper than 40 eV only keep DFT's energies, and are marked so. A level's make-up is Löwdin's, in the free atoms' orbitals. Each spin has levels of its own, which only roughly stand for the ion's multiplets.", "dipole_and_polarisability": "ωB97M-V without its VV10 term, in PySCF, with all electrons in x2c-TZVPPall and diffuse functions. The polarisability is the electronic part alone, from the dipole in small static fields."}, "checks_against_measurements": ["On 13 measured peak cross sections of main-group molecules (etchants, CO2 and halides of Si, Ga, Ge and Sn), BEB on Hartree–Fock's levels is off by a mean of 1.54 Å² (20.6%), and it misses the limits that were set beforehand (20% in values, 50% in their differences, and 85% of those with the right sign). Its mean signed error is -9.8%, and its largest is 3.71 Å². Its differences between related molecules are 38% off, and 10 of the 11 that are clearly not zero have the right sign. On those 13, BEB on G₀W₀'s levels is off by 22.7%, and misses the limits too. On 7 more (alcohols, oxides of nitrogen and C2H2), which are too few to judge, the two are off by 12.5% and 20.6%, or 16.1% and 19.5% with a rough value for SiMe4.", "The rates, and the cross sections away from the peak, aren't checked.", "On 240 measured photoelectron bands up to 20 eV, of 50 small closed-shell molecules with no metal (matched in order), G₀W₀ is off by a mean of 0.24 eV (1.6%) and at most 1.0 eV, which passes the limit of 3% that was set beforehand. On 58 measured first bands of closed shells, many with heavy atoms, G₀W₀ is off by a mean of 0.15 eV (1.3%) and at most 0.5 eV, which passes the limit of 3% that was set beforehand. Radicals' aren't checked.", "On 16 measured polarisabilities (of hydrides, halides, three metallocenes and OsO4), ωB97M-V is off by a mean of 0.31 Å³ (3.6%), which passes the limit of 6% that was set beforehand, as do its trends. It had no case like this one, so this counts as unchecked."], "vertical_ionisation_energy_eV": {"ωB97M-V": 8.4, "PBE0-D3(BJ)": 8.7, "r²SCAN-D4": 8.67, "B2GP-PLYP-D3(BJ)": 8.41, "CCSD(T)": 8.39}, "Hartree–Fock_orbitals_[binding_eV,kinetic_eV,electrons]": [[9.2, 28.2, 1, "moved to the ionisation energy"], [13.7, 47.9, 1], [14.0, 33.7, 1], [14.1, 45.4, 1], [14.4, 46.6, 1], [15.2, 43.0, 1], [16.4, 52.1, 1], [19.2, 42.9, 1], [20.8, 34.9, 1], [36.3, 68.3, 1], [37.1, 70.4, 1], [560.0, 794.6, 2]], "BEB_cross_section_Å²": {"10 eV": 0.176, "12 eV": 0.388, "15 eV": 0.739, "20 eV": 1.68, "30 eV": 3.09, "50 eV": 4.23, "70 eV": 4.49, "100 eV": 4.4, "200 eV": 3.54, "500 eV": 2.1, "1000 eV": 1.28}, "its_peak": {"eV": 76, "Å²": 4.5}, "BEB_rate_coefficient_for_Maxwellian_electrons_m³_per_s": {"kT = 2 eV": {"value": 2e-16, "with_the_methods'_highest_and_lowest_ionisation_energies": [1.7e-16, 2e-16]}, "kT = 3 eV": {"value": 1.2e-15, "with_the_methods'_highest_and_lowest_ionisation_energies": [1.1e-15, 1.2e-15]}, "kT = 5 eV": {"value": 6.7e-15, "with_the_methods'_highest_and_lowest_ionisation_energies": [6.2e-15, 6.7e-15]}, "kT = 10 eV": {"value": 3.2e-14, "with_the_methods'_highest_and_lowest_ionisation_energies": [3.1e-14, 3.2e-14]}}, "on_G₀W₀'s_levels": {"G₀W₀_levels_[binding_eV,kinetic_eV,electrons,make-up]": [[8.5, 31.2, 1, "73% P 3p, 24% O 2p"], [13.2, 47.7, 1, "75% O 2p, 23% P 3p"], [13.5, 42.7, 1, "47% O 2p, 27% P 3s"], [13.9, 47.3, 2, "73% O 2p, 25% P 3p"], [14.2, 48.4, 2, "64% O 2p, 22% P 3p"], [17.8, 37.1, 1, "48% P 3s, 32% O 2p"], [18.6, 33.1, 1, "56% P 3s, 25% O 2p"], [31.2, 69.2, 2, "70% O 2s"], [523.6, 793.9, 2, "100% O 1s", "DFT's"]], "BEB_cross_section_Å²": {"10 eV": 0.149, "12 eV": 0.346, "15 eV": 0.762, "20 eV": 1.81, "30 eV": 3.3, "50 eV": 4.53, "70 eV": 4.81, "100 eV": 4.71, "200 eV": 3.78, "500 eV": 2.24, "1000 eV": 1.36}, "its_peak": {"eV": 76, "Å²": 4.82}, "BEB_rate_coefficient_for_Maxwellian_electrons_m³_per_s": {"kT = 2 eV": 1.8e-16, "kT = 3 eV": 1.2e-15, "kT = 5 eV": 6.9e-15, "kT = 10 eV": 3.4e-14}, "agreement": "Its first level, at 8.51 eV, is 1% above ωB97M-V's vertical ionisation energy without its spin–orbit shift. Its peak is 7% above that on Hartree–Fock's levels, and its rate at kT = 3 eV is 2% below theirs."}, "in_ωB97M-V": {"dipole_moment_D": 2.1, "mean_polarisability_Å³": 4.1}, "atoms_in_ωB97X-D3(BJ)_Å": "P 0.000 0.000 0.000; O -0.400 0.663 1.253", "run_times": ["ωB97X-D3(BJ) relaxations of a neutral species, with its vibrations, and its single points in four functionals and with spin–orbit coupling, and its ions at that structure, its Hartree–Fock orbitals and its dipole in small fields, in PySCF (2 atoms): 41 s on 4 vCPUs (AMD EPYC).", "ωB97X-D3(BJ) single points of a neutral and its cation, with the neutral's Hartree–Fock orbitals and G0W0 levels, in PySCF (2 atoms): 9 s on 4 vCPUs (AMD EPYC)."]}